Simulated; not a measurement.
{"formula": "MgCu4Sn", "space_group": "F-43m", "property": "electron–phonon coupling and superconductivity", "method": {"name": "Harmonic phonons and their coupling to the electrons by linear response in PBEsol, with spin–orbit coupling, and then the isotropic Eliashberg equations, with an assumed μ* of 0.13, the conventional value (arXiv:cond-mat/9604124), which we take at the phonons' root mean square energy", "program": "dft", "known_error": "In our tests on 11 heavy superconductors it gave 0.4 to 3.4 times the measured transition temperatures, and typically 0.8 times."}, "notes": ["The mesh of phonons stands for a supercell 12 Å wide. The electrons' smearing of 0.4 eV, with which the phonons were calculated, can hide a weak charge-density wave. For the sums over the Fermi surface, the phonons and their coupling were interpolated onto a much denser mesh.", "A transition temperature of zero means that none was found down to 0.1 K.", "It's in PBEsol since the DFT code's linear response in r²SCAN doesn't take spin–orbit coupling."], "caution": "Some of these results are doubtful; see the notes after them.", "structure": {"cell": {"a": 6.989}, "sites": [["Mg", "4a", 0, 0, 0], ["Cu", "16e", 0.6255, 0.6255, 0.6255], ["Sn", "4c", 0.25, 0.25, 0.25]], "relaxed_in": "r²SCAN", "starting_structure": "a calculated one from the Materials Project"}, "values": {"electron_phonon_coupling_lambda": 0.14, "lambda_by_the_element_that_moves": {"Mg": 0.02, "Cu": 0.09, "Sn": 0.04}, "three_lowest_branches_share_of_lambda_percent": 34, "most_strongly_coupled_share_of_the_zone_that_gives_half_of_lambda_percent": 37, "superconducting_temperature_K": 0.0, "superconducting_temperature_at_other_mu_star_K": {"0.10": 0, "0.16": 0}, "superconducting_temperature_anisotropic_K": 0.0, "sommerfeld_coefficient_with_phonon_enhancement_mJ_per_K2_per_mol_of_formula_units": 2.5, "states_of_both_spins_at_fermi_level_per_eV_per_atom": 0.15, "plasma_energy_eV": 4.3, "root_mean_square_fermi_speed_1e6_m_per_s": 0.81, "coupling_weighted_logarithmic_mean_phonon_energy_meV": 13, "coupling_weighted_root_mean_square_phonon_energy_meV": 16, "lambda_times_mean_square_phonon_energy_meV2": 39, "phonon_energy_below_which_half_of_lambda_lies_meV": 13, "highest_phonon_energy_meV": 39}, "ground_state": {"method": "r²SCAN", "program": "dft", "energy_above_hull_meV_per_atom": 0, "magnetic_order": "none"}, "notes_on_the_results": {"notes": ["The values aren't for the structure given, but for the one to which it relaxes again in PBEsol without spin–orbit coupling, where its volume is 1.1% smaller.", "With an eighth of the points on the mesh for the Fermi surface, λ comes out 2% higher. The full mesh's density of states is within 3% of the converged one. The phonons' own mesh wasn't refined. At q = (0.5, 0.5, 0.5) in the reciprocal axes of the cell that is given, where a distortion would double the primitive cell, the phonons are merely interpolated, so an instability there could be missed."]}, "run_times": {"this_property": ["PBEsol single point, 2 runs (6 atoms): 7 s (5×5×5 k-mesh) and 9 s (1,024 k-points) on 4 vCPUs (AMD EPYC).", "PBEsol relaxation (6 atoms, 432 k-points, 5 steps): 13 s on 4 vCPUs (AMD EPYC).", "PBEsol+SOC DFPT electron–phonon coupling with its ground state, Boltzmann resistivity and Eliashberg equations (6 atoms, 432 k-points, 16-point q-mesh, 8,192-point fine k- and q-mesh): 77 min on 60 vCPUs (Intel Xeon).", "Together these used 77 vCPU-hours."]}}